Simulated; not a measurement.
{"formula": "YGaO3", "space_group": "R-3c", "property": "band gap under pressure", "method": {"name": "r²SCAN, from cells of slightly less and more volume with the shape and atoms relaxed, at 0 K", "program": "dft", "known_error": "In our tests of r²SCAN on nine mostly stiff crystals without moments, the gap's dE/d ln V was on average 1.0 eV from the measured one and its dE/dP 7 meV per GPa, though a soft crystal's error per GPa can be many times that."}, "notes": ["The remaining notes are on the crystal's structure and ground state.", "Another structure of this formula, one from the Materials Project in space group P6_3cm, lies 54 meV per atom below the crystal.", "The gap in r²SCAN is typically 20 to 30% too narrow, by our tests."], "caution": "Some of these results are doubtful; see the notes after them.", "structure": {"cell": {"a": 5.425, "c": 12.893}, "sites": [["Y", "6a", 0, 0, 0.25], ["Ga", "6b", 0, 0, 0], ["O", "18e", 0.4085, 0, 0.25]], "relaxed_in": "r²SCAN", "starting_structure": "a calculated one from the Open Quantum Materials Database"}, "values": {"gap_slope_with_pressure_meV_per_GPa": 61.1, "gap_slope_with_log_volume_eV": -11.9, "least_direct_gap_slope_with_log_volume_eV": -11.9, "hydrostatic_bulk_modulus_GPa": 195}, "ground_state": {"method": "r²SCAN", "program": "dft", "energy_above_hull_meV_per_atom": 92, "band_gap_eV": 4.94, "magnetic_order": "none"}, "notes_on_the_results": {"notes": ["With 2% less and more volume (steps of 0.02 in ln V), and the shape and atoms relaxed, the pressure changes by +4.08 and −3.73 GPa, which is a bulk modulus of 195 GPa. Each 1% of volume changes a by 0.28% and c by 0.45%.", "The r²SCAN gap changes by +241 meV when squeezed and by −237 meV when stretched, so dE/d ln V is −11.94 eV and dE/dP is 61.1 meV per GPa.", "The gap stays direct, so the least direct gap has nearly the same slope.", "A small strain leads to a lower energy, so the structure may be unstable, and these results are for it with its symmetry kept.", "The remaining notes are on the crystal's structure and ground state.", "Another structure of this formula, one built by analogy in space group Pnma, lies 61 meV per atom below the crystal."]}, "run_times": {"this_property": ["r²SCAN relaxation in a fixed cell, 5 runs (10 atoms, 7×7×7 k-mesh): from 3 s (1 step) to 14 s (3 steps) on 16 vCPUs, summing to 36 s.", "r²SCAN single point with band energies, 3 runs (10 atoms, 108 k-points): from 9 s to 10 s (both of those: bands at 49 k-points) on 4 vCPUs (Intel Xeon), summing to 28 s.", "Together these used 11 vCPU-minutes."]}}